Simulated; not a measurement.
{"formula": "Li4BiMnO6", "space_group": "C2", "property": "magnetocrystalline anisotropy and orbital moments", "method": {"name": "r²SCAN with spin–orbit coupling, in the projected form, by second variation", "program": "dft", "known_error": "Our tests hardly cover such a crystal, and so don't give its error. r²SCAN has no unique form for spins that can tilt. On 60 random magnets with small cells, in the DFT code but with older PAW data and coarser k-meshes, the spin–orbit part in its multicollinear form, which we trust less, differed from the projected form's by a median of 21%, and had the other sign for 6. In the projected form, second variation came within 10% of self-consistent runs for 56 of the 58 of those that had both."}, "notes": ["These values belong to the calculated collinear order, which may well not be the real one, and another order would have others.", "In the calculated order, spins are parallel out to 5.14 Å, and opposed in all of the Mn–Mn pairs at 5.19 Å and in half at 5.31 Å. The real crystal's pattern can be another.", "The anisotropy is for 0 K, and includes the dipolar energy. We haven't tested the orbital moments against measurements.", "An element's sites are numbered as they come in the structure.", "The remaining notes are on the crystal's structure and ground state.", "In our tests on oxides, the gap in r²SCAN with a U missed measured ones by 0.5 eV on average, and was about as often too wide as too narrow.", "r²SCAN+U can choose the wrong magnetic order, or give one to a crystal that really has none."], "caution": "Some of these results are doubtful; see the notes after them.", "values": {"anisotropy_constant_MJ_per_m3": 0.028, "anisotropy_energy_meV_per_magnetic_atom": 0.02, "hard_axis": "[1 −0.02 −0.81]", "direction_is_clear_of_the_known_error": false, "orbital_moments_μB": {"spins along [0.91 0.66 1]": {"Mn": -0.016}, "spins along [0.85 −0.58 1]": {"Mn": -0.016}}}, "structure": {"cell": {"a": 5.19, "b": 9.258, "c": 5.145, "beta": 107.85}, "sites": [["Li", "2a", 0, 0, 0], ["Li", "2a", 0, 0.3094, 0], ["Li", "2a", 0, 0.6696, 0], ["Li", "2b", 0, 0.1573, 0.5], ["Bi", "2b", 0, 0.4927, 0.5], ["Mn", "2b", 0, 0.8232, 0.5], ["O", "4c", 0.2344, 0.8266, 0.2765], ["O", "4c", 0.2357, 0.6556, 0.7431], ["O", "4c", 0.2492, 0.4779, 0.2552]], "relaxed_in": "r²SCAN+U (U = 1.7 eV on Mn)", "starting_structure": "a calculated one from the Open Quantum Materials Database"}, "ground_state": {"method": "r²SCAN+U", "program": "dft", "energy_above_hull_meV_per_atom": 88, "magnetic_order": "antiferromagnetic"}, "notes_on_the_results": {"notes": ["These values may be far off, even in sign, since it is an insulator whose Mn has 4 of one spin's d orbitals, and none of the other's, over 80% full.", "Spin–orbit coupling is added to the collinear state by second variation. In r²SCAN the spin moments within atomic spheres are Mn ±3.25, O2 ±0.04, O3 ±0.04 μB. This calculation leaves out the U, so its moments and gap differ from the ground state's. Without spin–orbit coupling, and on a rough k-mesh, the gap is about 0.6 eV.", "The easiest direction comes out as [0.91 0.66 1]. Spins along [0.85 −0.58 1] cost 0.020 meV per magnetic atom more, and along [1 −0.02 −0.81], the hardest, 0.740. The barrier between the first two is K = 0.028 MJ/m³. K is less than semilocal functionals usually miss by in an insulator, so which direction is easier isn't settled. The order has less symmetry than the crystal, and this is for the domain whose spins are reversed by the shortest step along [1 −1 0] and kept by that along [110].", "In meV per magnetic atom, the energy along [0.85 −0.58 1] less that along [0.91 0.66 1] is made of +0.0003 from spin–orbit coupling in second variation and +0.0199 from the dipolar fields between the atoms (without a sample's shape). Half the change in each element's spin–orbit energy is Li +0.0000, Bi +0.0003, Mn +0.0008, O −0.0007. That splits what two elements cause together equally between them, and would add up to the first part if second order were exact.", "Orbital moments are means over a site's atoms, projected on orthogonalised (Löwdin) atomic orbitals, in second variation, and positive where parallel to the atom's spin.", "The dipolar part is summed over the spin density of the run without spin–orbit coupling. It leaves out each atom's field on itself, taking an atom to be all the points that lie nearest to it.", "In its projected form, r²SCAN sees the spin density only along the direction that is being tested, so a tilt of the spins away from that direction has no exchange field.", "The finest k-mesh has 576 points, with a smearing of 0.05 eV. The directions are compared by their free energies at that smearing. The PAW data and the cutoff, of 594 eV, are the defaults of the DFT code."]}, "run_times": {"this_property": ["r²SCAN single point, 2 runs (24 atoms, spin-polarised): 37 s (50 k-points) and 39 s (72 k-points) on 8 vCPUs (Intel Xeon).", "NumPy and SciPy, dipolar sum over the spin density: 12 s on 8 vCPUs (Intel Xeon).", "r²SCAN single point with force-theorem magnetic anisotropy, continued from the converged state (24 atoms, 72 k-points, 576-point k-mesh for the non-self-consistent bands, spin-polarised): 16 min on 8 vCPUs (Intel Xeon).", "Together these used 2.3 vCPU-hours."]}}